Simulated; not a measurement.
{"formula": "Ca6Mg5Al", "space_group": "Immm", "property": "optical response and colour of a metal", "method": {"name": "r²SCAN", "program": "dft", "known_error": "In our tests on 21 metals, its reflectance near 633 nm missed the measured one by 4 percentage points in the median, but by 19 to 28 in copper, TiN and AuAl₂, and in an earlier test by 38 in VN."}, "notes": ["The spectrum is that of independent particles, without local fields or spin–orbit coupling. The free electrons' damping isn't calculated, but taken as 0.1 eV. The transitions between bands are smeared by 0.1 eV, and their lifetimes, which would smooth peaks and dips, are left out.", "A reflectance is a flat surface's at normal incidence, and the colour is that of its mirror reflection in daylight. They and ε are means over polarisations. The film is free-standing and has that mean ε, and the sunlight is AM1.5G. The sphere is far smaller than the wavelength, and a value for a range is a mean over photon energy. The dip is the lowest clear local minimum from 390 to 750 nm, and its place is only rough.", "The lowest plasmon is taken as the first energy at which ε₁ rises through zero with an ε₂ under 2, or under 5 if that zero is sharp. The strongest peak of energy loss can lie far higher. Over 8 eV ε₁ often grazes zero, so the plasmon can be many eV wide, and another zero could have counted. Its energy hasn't been tested against measurement."], "structure": {"cell": {"a": 5.534, "b": 7.861, "c": 16.649}, "sites": [["Ca", "4g", 0, 0.2631, 0], ["Ca", "8l", 0, 0.2431, 0.3387], ["Mg", "2b", 0, 0.5, 0.5], ["Mg", "4i", 0, 0, 0.1662], ["Mg", "4j", 0.5, 0, 0.3259], ["Al", "2c", 0.5, 0.5, 0]], "relaxed_in": "r²SCAN", "starting_structure": "a calculated one from the Alexandria database"}, "values": {"unscreened_plasma_energy_of_free_electrons_eV": 4.44, "least_unscreened_plasma_energy_over_polarisations_eV": 4.24, "polarisation_of_plasmon_and_onset": "none, as they are those of the mean ε", "lowest_plasmon_eV": 10.1, "interband_onset_eV": null, "reflectance_percent": {"450 nm": 58, "550 nm": 61, "633 nm": 58, "650 nm": 58}, "permittivity_at_633_nm": {"ε1": -6.0, "ε2": 12}, "dip_in_reflectance": {"wavelength_nm": 620, "reflectance_percent": 58}, "interband_ε2": {"0.5 eV": 41, "0.75 eV": 13, "1 eV": 7.7, "1.25 eV": 11, "1.5 eV": 11, "2 eV": 11, "3 eV": 5.9, "5 eV": 1.9}, "plasmonic_quality_−ε1/ε2_at_633_nm": 0.52, "colour_CIELAB": {"L*": 82, "a*": -3, "b*": 2, "C*": 4}, "sunlight_absorbed_by_an_opaque_piece_percent": 32, "daylight_through_a_10_nm_film_percent": 37, "width_of_hyperbolic_range_eV": 0.0, "absorption_of_a_small_sphere_in_water_um2_per_um3": {"400 to 700 nm": 31, "700 to 1350 nm": 8.2}, "mean_interband_ε2_from_800_to_2500_nm": 13}, "ground_state": {"method": "r²SCAN", "program": "dft", "energy_above_hull_meV_per_atom": 32, "magnetic_order": "none"}, "notes_on_the_results": {"notes": ["The free electrons' plasma energy is 4.44 eV (4.5 along a, 4.2 along b and 4.5 along c). With the transitions between bands, the lowest plasmon lies at 10.10 eV, where the mean ε₁ rises through zero and ε₂, with the free electrons' part, is 0.15.", "Up to 8 eV, the mean ε₂ of the transitions between bands has local peaks of 11 at 1.6 eV and 2.8 at 5.7 eV. It is already over 1 at 0.3 eV, the lowest energy that is looked at, so no onset is given. A clear window, in which it stays under 1 just above the plasmon, is looked for only where the plasmon lies under 5 eV.", "Between 0.5 and 5 eV, a small sphere of it in water absorbs with its most prominent peak at 4.28 eV, where its cross-section for each volume is 197 μm² per μm³ and ε is −3.0 + 2.1i. The sphere's plasmon needs ε₁ near −3.5 and a small ε₂."]}, "run_times": {"this_property": ["r²SCAN single point with independent-particle optics (12 atoms, 200 k-points, 100-point k-mesh for the optics, 187 bands, k·p interpolation between the k-points): 2.8 min on 4 vCPUs (AMD EPYC)."]}}